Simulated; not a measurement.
{"material": "amorphous B₀.₈Mg₀.₂O₁.₄ on 4H-SiC", "family": "amorphous insulators on GaN and silicon carbide", "design": {"channel": "4H-SiC", "host": "B", "guest": "Mg", "share": 0.2, "nitrogen": 0}, "what": "one periodic stack of amorphous B₀.₈Mg₀.₂O₁.₄ and 4H-SiC(0001), with two interfaces", "formula": "Mg10B40C120H24O82Si120", "method": "Quenched from the melt with the learned potential PET-MAD, and partly relaxed in r²SCAN with the channel's inner planes held. The barriers use this stack's line-up, HSE06 edges for the channel, and dielectric-dependent PBE0 edges for the vibrating glass. The channel is two mirrored halves, whose backs are capped with hydrogen and face each other across a gap.", "check_against_measurements": {"summary": "Barriers for holes were compared with 18 photoemission values from three groups, mostly of simple oxides on GaN. A change of insulator within one group's values was 0.63 eV off, against 1.03 eV for predicting no change, but among the metal oxides alone it was hardly better than predicting no change. Barriers for electrons failed the same check (1.6 eV off, no better than no change), and oxynitrides, the interface's own dipole and the other properties are unchecked.", "properties": {"barrier for holes": {"bar": "missed, with an error in a change of 0.63 eV, where 0.5 was allowed and predicting no change gives 1.03", "least_change_taken_as_resolved": "0.65 eV"}}, "failed": {"barrier for electrons": "an error in a change of 1.63 eV, against a bar of 0.50 and 1.60 for predicting no change"}}, "caveats": ["The hybrid's gaps of these glasses can miss those of real films by about 2 eV either way. Silica's is 9.9 eV against a measured 8.9 (Afanas'ev and Stesmans, 2000), and MgO's barriers on GaN are 2.3 eV for holes and 0.1 for electrons, against a measured 1.2 and 2.8 (Supardan and colleagues, 2019)."], "caution": "Some of these results are doubtful; see the notes after them.", "quench_ps": 13.8, "barriers_ev": {"electrons": 2.592, "holes": 3.214}, "r2scan_gap_at_one_k_point_ev": 2.845, "largest_force_left_ev_angstrom": 0.204, "structure_from_learned_potential": {"lattice_angstrom": [[9.228, 5.328, 0.0], [-9.228, 5.328, 0.0], [0.0, 0.0, 47.871]], "sites_fractional": [["Si", 0.9941, 0.5058, 0.5742], ["Si", 0.1754, 0.8454, 0.574], ["Si", 0.9966, 0.0001, 0.572], ["Si", 0.1641, 0.3346, 0.5735], ["Si", 0.334, 0.668, 0.5721], ["Si", 0.3305, 0.1649, 0.5718], ["Si", 0.499, 0.5033, 0.5722], ["Si", 0.6632, 0.8331, 0.5713], ["Si", 0.505, 0.0062, 0.5718], ["Si", 0.6659, 0.3283, 0.5727], ["Si", 0.8339, 0.6656, 0.5717], ["Si", 0.8253, 0.1669, 0.5733], ["C", 0.1666, 0.6709, 0.5617], ["C", 0.3368, 0.0036, 0.5583], ["C", 0.1643, 0.168, 0.5596], ["C", 0.3308, 0.4997, 0.559], ["C", 0.4985, 0.835, 0.5586], ["C", 0.4992, 0.3351, 0.561], ["C", 0.6677, 0.6683, 0.559], ["C", 0.8302, 0.0011, 0.5599], ["C", 0.6665, 0.1681, 0.5572], ["C", 0.8295, 0.4984, 0.5587], ["C", 0.0027, 0.8351, 0.56], ["C", 0.9969, 0.3366, 0.5615], ["Si", 0.1666, 0.6676, 0.5207], ["Si", 0.3339, 0.0003, 0.5196], ["Si", 0.1662, 0.167, 0.52], ["Si", 0.3326, 0.4996, 0.5198], ["Si", 0.4997, 0.8338, 0.5196], ["Si", 0.5001, 0.3338, 0.5204], ["Si", 0.6669, 0.6669, 0.5197], ["Si", 0.8323, 0.0002, 0.52], ["Si", 0.6668, 0.167, 0.5192], ["Si", 0.8325, 0.499, 0.5198], ["Si", 0.001, 0.8337, 0.5202], ["Si", 0.9991, 0.3342, 0.5209], ["C", 0.1667, 0.5, 0.5068], ["C", 0.3333, 0.8333, 0.5068], ["C", 0.1667, 1.0, 0.5068], ["C", 0.3333, 0.3333, 0.5068], ["C", 0.5, 0.6667, 0.5068], ["C", 0.5, 0.1667, 0.5068], ["C", 0.6667, 0.5, 0.5068], ["C", 0.8333, 0.8333, 0.5068], ["C", 0.6667, 1.0, 0.5068], ["C", 0.8333, 0.3333, 0.5068], ["C", 0.0, 0.6667, 0.5068], ["C", 0.0, 0.1667, 0.5068], ["Si", 0.1667, 0.5, 0.4673], ["Si", 0.3333, 0.8333, 0.4673], ["Si", 0.1667, 1.0, 0.4673], ["Si", 0.3333, 0.3333, 0.4673], ["Si", 0.5, 0.6667, 0.4673], ["Si", 0.5, 0.1667, 0.4673], ["Si", 0.6667, 0.5, 0.4673], ["Si", 0.8333, 0.8333, 0.4673], ["Si", 0.6667, 1.0, 0.4673], ["Si", 0.8333, 0.3333, 0.4673], ["Si", 0.0, 0.6667, 0.4673], ["Si", 0.0, 0.1667, 0.4673], ["C", 0.1667, 0.6667, 0.4541], ["C", 0.3333, 0.0, 0.4541], ["C", 0.1667, 0.1667, 0.4541], ["C", 0.3333, 0.5, 0.4541], ["C", 0.5, 0.8333, 0.4541], ["C", 0.5, 0.3333, 0.4541], ["C", 0.6667, 0.6667, 0.4541], ["C", 0.8333, 0.0, 0.4541], ["C", 0.6667, 0.1667, 0.4541], ["C", 0.8333, 0.5, 0.4541], ["C", 0.0, 0.8333, 0.4541], ["C", 0.0, 0.3333, 0.4541], ["Si", 0.1667, 0.6667, 0.4147], ["Si", 0.3333, 0.0, 0.4147], ["Si", 0.1667, 0.1667, 0.4147], ["Si", 0.3333, 0.5, 0.4147], ["Si", 0.5, 0.8333, 0.4147], ["Si", 0.5, 0.3333, 0.4147], ["Si", 0.6667, 0.6667, 0.4147], ["Si", 0.8333, 0.0, 0.4147], ["Si", 0.6667, 0.1667, 0.4147], ["Si", 0.8333, 0.5, 0.4147], ["Si", 0.0, 0.8333, 0.4147], ["Si", 0.0, 0.3333, 0.4147], ["C", 1.0, 0.5, 0.4016], ["C", 0.1667, 0.8333, 0.4016], ["C", 0.0, 0.0, 0.4016], ["C", 0.1667, 0.3333, 0.4016], ["C", 0.3333, 0.6667, 0.4016], ["C", 0.3333, 0.1667, 0.4016], ["C", 0.5, 0.5, 0.4016], ["C", 0.6667, 0.8333, 0.4016], ["C", 0.5, 1.0, 0.4016], ["C", 0.6667, 0.3333, 0.4016], ["C", 0.8333, 0.6667, 0.4016], ["C", 0.8333, 0.1667, 0.4016], ["Si", 1.0, 0.5, 0.3621], ["Si", 0.1667, 0.8333, 0.3621], ["Si", 0.0, 0.0, 0.3621], ["Si", 0.1667, 0.3333, 0.3621], ["Si", 0.3333, 0.6667, 0.3621], ["Si", 0.3333, 0.1667, 0.3621], ["Si", 0.5, 0.5, 0.3621], ["Si", 0.6667, 0.8333, 0.3621], ["Si", 0.5, 1.0, 0.3621], ["Si", 0.6667, 0.3333, 0.3621], ["Si", 0.8333, 0.6667, 0.3621], ["Si", 0.8333, 0.1667, 0.3621], ["C", 0.1667, 0.6667, 0.3489], ["C", 0.3333, 0.0, 0.3489], ["C", 0.1667, 0.1667, 0.3489], ["C", 0.3333, 0.5, 0.3489], ["C", 0.5, 0.8333, 0.3489], ["C", 0.5, 0.3333, 0.3489], ["C", 0.6667, 0.6667, 0.3489], ["C", 0.8333, 0.0, 0.3489], ["C", 0.6667, 0.1667, 0.3489], ["C", 0.8333, 0.5, 0.3489], ["C", 0.0, 0.8333, 0.3489], ["C", 0.0, 0.3333, 0.3489], ["H", 0.1667, 0.6667, 0.3265], ["H", 0.3333, 0.0, 0.3265], ["H", 0.1667, 0.1667, 0.3265], ["H", 0.3333, 0.5, 0.3265], ["H", 0.5, 0.8333, 0.3265], ["H", 0.5, 0.3333, 0.3265], ["H", 0.6667, 0.6667, 0.3265], ["H", 0.8333, 0.0, 0.3265], ["H", 0.6667, 0.1667, 0.3265], ["H", 0.8333, 0.5, 0.3265], ["H", 0.0, 0.8333, 0.3265], ["H", 0.0, 0.3333, 0.3265], ["Si", 0.0003, 0.4995, 0.9987], ["Si", 0.1598, 0.8317, 0.0002], ["Si", 0.9994, 0.9951, 0.9996], ["Si", 0.1695, 0.337, 0.0004], ["Si", 0.3308, 0.6677, 0.999], ["Si", 0.3372, 0.1661, 0.0014], ["Si", 0.491, 0.4965, 0.0006], ["Si", 0.6675, 0.833, 0.9985], ["Si", 0.4962, 0.002, 0.0002], ["Si", 0.6712, 0.3395, 0.0001], ["Si", 0.8276, 0.6592, 0.003], ["Si", 0.8377, 0.1682, 0.9973], ["C", 0.1652, 0.6685, 0.0126], ["C", 0.3295, 0.9968, 0.0138], ["C", 0.1673, 0.1658, 0.0119], ["C", 0.3311, 0.5024, 0.0142], ["C", 0.5015, 0.8365, 0.0117], ["C", 0.5014, 0.3347, 0.0134], ["C", 0.6611, 0.6646, 0.0128], ["C", 0.8337, 0.9988, 0.0118], ["C", 0.6666, 0.1679, 0.0113], ["C", 0.8348, 0.4981, 0.0147], ["C", 0.9951, 0.8297, 0.0141], ["C", 0.0016, 0.3333, 0.0129], ["Si", 0.1662, 0.6667, 0.0521], ["Si", 0.3326, 0.9989, 0.053], ["Si", 0.1663, 0.1665, 0.0522], ["Si", 0.3325, 0.5006, 0.0529], ["Si", 0.5006, 0.8341, 0.052], ["Si", 0.5006, 0.3338, 0.0528], ["Si", 0.6652, 0.6666, 0.0526], ["Si", 0.8333, 0.9999, 0.0518], ["Si", 0.6671, 0.1671, 0.0518], ["Si", 0.8339, 0.4993, 0.0532], ["Si", 0.9993, 0.8327, 0.0531], ["Si", 0.0003, 0.3335, 0.0521], ["C", 0.1667, 0.5, 0.0656], ["C", 0.3333, 0.8333, 0.0656], ["C", 0.1667, 1.0, 0.0656], ["C", 0.3333, 0.3333, 0.0656], ["C", 0.5, 0.6667, 0.0656], ["C", 0.5, 0.1667, 0.0656], ["C", 0.6667, 0.5, 0.0656], ["C", 0.8333, 0.8333, 0.0656], ["C", 0.6667, 1.0, 0.0656], ["C", 0.8333, 0.3333, 0.0656], ["C", 0.0, 0.6667, 0.0656], ["C", 0.0, 0.1667, 0.0656], ["Si", 0.1667, 0.5, 0.1052], ["Si", 0.3333, 0.8333, 0.1052], ["Si", 0.1667, 1.0, 0.1052], ["Si", 0.3333, 0.3333, 0.1052], ["Si", 0.5, 0.6667, 0.1052], ["Si", 0.5, 0.1667, 0.1052], ["Si", 0.6667, 0.5, 0.1052], ["Si", 0.8333, 0.8333, 0.1052], ["Si", 0.6667, 1.0, 0.1052], ["Si", 0.8333, 0.3333, 0.1052], ["Si", 0.0, 0.6667, 0.1052], ["Si", 0.0, 0.1667, 0.1052], ["C", 0.1667, 0.6667, 0.1184], ["C", 0.3333, 0.0, 0.1184], ["C", 0.1667, 0.1667, 0.1184], ["C", 0.3333, 0.5, 0.1184], ["C", 0.5, 0.8333, 0.1184], ["C", 0.5, 0.3333, 0.1184], ["C", 0.6667, 0.6667, 0.1184], ["C", 0.8333, 0.0, 0.1184], ["C", 0.6667, 0.1667, 0.1184], ["C", 0.8333, 0.5, 0.1184], ["C", 0.0, 0.8333, 0.1184], ["C", 0.0, 0.3333, 0.1184], ["Si", 0.1667, 0.6667, 0.1578], ["Si", 0.3333, 0.0, 0.1578], ["Si", 0.1667, 0.1667, 0.1578], ["Si", 0.3333, 0.5, 0.1578], ["Si", 0.5, 0.8333, 0.1578], ["Si", 0.5, 0.3333, 0.1578], ["Si", 0.6667, 0.6667, 0.1578], ["Si", 0.8333, 0.0, 0.1578], ["Si", 0.6667, 0.1667, 0.1578], ["Si", 0.8333, 0.5, 0.1578], ["Si", 0.0, 0.8333, 0.1578], ["Si", 0.0, 0.3333, 0.1578], ["C", 1.0, 0.5, 0.1708], ["C", 0.1667, 0.8333, 0.1708], ["C", 0.0, 0.0, 0.1708], ["C", 0.1667, 0.3333, 0.1708], ["C", 0.3333, 0.6667, 0.1708], ["C", 0.3333, 0.1667, 0.1708], ["C", 0.5, 0.5, 0.1708], ["C", 0.6667, 0.8333, 0.1708], ["C", 0.5, 1.0, 0.1708], ["C", 0.6667, 0.3333, 0.1708], ["C", 0.8333, 0.6667, 0.1708], ["C", 0.8333, 0.1667, 0.1708], ["Si", 1.0, 0.5, 0.2104], ["Si", 0.1667, 0.8333, 0.2104], ["Si", 0.0, 0.0, 0.2104], ["Si", 0.1667, 0.3333, 0.2104], ["Si", 0.3333, 0.6667, 0.2104], ["Si", 0.3333, 0.1667, 0.2104], ["Si", 0.5, 0.5, 0.2104], ["Si", 0.6667, 0.8333, 0.2104], ["Si", 0.5, 1.0, 0.2104], ["Si", 0.6667, 0.3333, 0.2104], ["Si", 0.8333, 0.6667, 0.2104], ["Si", 0.8333, 0.1667, 0.2104], ["C", 0.1667, 0.6667, 0.2236], ["C", 0.3333, 0.0, 0.2236], ["C", 0.1667, 0.1667, 0.2236], ["C", 0.3333, 0.5, 0.2236], ["C", 0.5, 0.8333, 0.2236], ["C", 0.5, 0.3333, 0.2236], ["C", 0.6667, 0.6667, 0.2236], ["C", 0.8333, 0.0, 0.2236], ["C", 0.6667, 0.1667, 0.2236], ["C", 0.8333, 0.5, 0.2236], ["C", 0.0, 0.8333, 0.2236], ["C", 0.0, 0.3333, 0.2236], ["H", 0.1667, 0.6667, 0.2459], ["H", 0.3333, 0.0, 0.2459], ["H", 0.1667, 0.1667, 0.2459], ["H", 0.3333, 0.5, 0.2459], ["H", 0.5, 0.8333, 0.2459], ["H", 0.5, 0.3333, 0.2459], ["H", 0.6667, 0.6667, 0.2459], ["H", 0.8333, 0.0, 0.2459], ["H", 0.6667, 0.1667, 0.2459], ["H", 0.8333, 0.5, 0.2459], ["H", 0.0, 0.8333, 0.2459], ["H", 0.0, 0.3333, 0.2459], ["B", 0.0358, 0.3069, 0.8805], ["O", 0.4932, 0.6655, 0.6755], ["B", 0.8254, 0.6872, 0.928], ["O", 0.6726, 0.8287, 0.9639], ["B", 0.7682, 0.5679, 0.6662], ["O", 0.54, 0.4228, 0.7306], ["O", 0.0869, 0.7796, 0.8682], ["O", 0.837, 0.651, 0.6056], ["O", 0.3673, 0.179, 0.726], ["O", 0.6579, 0.1525, 0.6469], ["O", 0.0106, 0.9242, 0.6499], ["B", 0.275, 0.0345, 0.7218], ["O", 0.3684, 0.6692, 0.6061], ["B", 0.4395, 0.7632, 0.6802], ["O", 0.862, 0.3523, 0.6985], ["O", 0.6477, 0.2669, 0.8068], ["O", 0.4667, 0.8703, 0.6631], ["Mg", 0.1386, 0.3032, 0.8252], ["B", 0.33, 0.4247, 0.9515], ["O", 0.3094, 0.4729, 0.8066], ["O", 0.1406, 0.8431, 0.9655], ["B", 0.7935, 0.0787, 0.7035], ["O", 0.9749, 0.8629, 0.6975], ["O", 0.6727, 0.9899, 0.8677], ["B", 0.2413, 0.5443, 0.8678], ["O", 0.8862, 0.8506, 0.7422], ["B", 0.84, 0.7349, 0.7594], ["O", 0.4698, 0.0084, 0.9647], ["O", 0.1533, 0.1427, 0.8151], ["O", 0.1438, 0.9726, 0.7349], ["O", 0.7215, 0.8717, 0.6611], ["O", 0.3181, 0.143, 0.6057], ["O", 0.3533, 0.7349, 0.7043], ["O", 0.3906, 0.2855, 0.6655], ["O", 0.7098, 0.7132, 0.9228], ["O", 0.9666, 0.7992, 0.9291], ["O", 0.9869, 0.3007, 0.8037], ["O", 0.7915, 0.155, 0.6068], ["O", 0.6617, 0.0389, 0.7095], ["B", 0.6466, 0.7326, 0.6659], ["O", 0.5485, 0.7929, 0.9201], ["O", 0.3244, 0.043, 0.6485], ["O", 0.224, 0.9641, 0.8211], ["Mg", 0.6575, 0.159, 0.7423], ["B", 0.3308, 0.9896, 0.9055], ["O", 0.342, 0.5042, 0.7544], ["O", 0.9257, 0.127, 0.6994], ["O", 0.7457, 0.4966, 0.6911], ["O", 0.3175, 0.8378, 0.8477], ["B", 0.1288, 0.9242, 0.8713], ["O", 0.3374, 0.9532, 0.7101], ["O", 0.8537, 0.1739, 0.9644], ["O", 0.3326, 0.6721, 0.9658], ["B", 0.3049, 0.1453, 0.6646], ["O", 0.6069, 0.2588, 0.7089], ["O", 0.0026, 0.9655, 0.9656], ["O", 0.9409, 0.7259, 0.7755], ["O", 0.3839, 0.625, 0.8736], ["B", 0.2887, 0.0197, 0.6205], ["O", 0.6868, 0.6305, 0.6608], ["Mg", 0.0372, 0.337, 0.69], ["Mg", 0.0031, 0.342, 0.945], ["O", 0.5203, 0.0821, 0.7718], ["B", 0.0574, 0.9536, 0.6768], ["B", 0.1833, 0.74, 0.8603], ["B", 0.4959, 0.6674, 0.6084], ["B", 0.2393, 0.4695, 0.7321], ["O", 0.2083, 0.8834, 0.6081], ["O", 0.005, 0.3244, 0.9054], ["O", 0.4599, 0.4782, 0.9668], ["B", 0.8917, 0.5786, 0.6207], ["Mg", 0.6384, 0.9565, 0.6366], ["O", 0.98, 0.9902, 0.6054], ["B", 0.2966, 0.8099, 0.7171], ["Mg", 0.4813, 0.5905, 0.905], ["O", 0.4999, 0.5411, 0.6061], ["O", 0.2378, 0.0112, 0.8893], ["O", 0.6689, 0.3021, 0.6062], ["Mg", 0.4712, 0.842, 0.8769], ["O", 0.6974, 0.6257, 0.7579], ["O", 0.8425, 0.2259, 0.7595], ["O", 0.1897, 0.0709, 0.6836], ["B", 0.8002, 0.0887, 0.8658], ["B", 0.1269, 0.3025, 0.6349], ["O", 0.8102, 0.6312, 0.9691], ["O", 0.8645, 0.5581, 0.6483], ["B", 0.7231, 0.3874, 0.7915], ["B", 0.7649, 0.5021, 0.9538], ["B", 0.1489, 0.0365, 0.8292], ["O", 0.3332, 0.4373, 0.9242], ["O", 0.1308, 0.4997, 0.7374], ["B", 0.011, 0.0259, 0.6326], ["O", 0.1992, 0.7489, 0.7386], ["O", 0.9767, 0.529, 0.6078], ["B", 0.4157, 0.0939, 0.9524], ["O", 0.5281, 0.0282, 0.6055], ["O", 0.1691, 0.4005, 0.6556], ["B", 0.0057, 0.8987, 0.7252], ["O", 0.1659, 0.3387, 0.6073], ["O", 0.1647, 0.3906, 0.8648], ["O", 0.0722, 0.9867, 0.8547], ["O", 0.3599, 0.1621, 0.9674], ["B", 0.7551, 0.3776, 0.698], ["O", 0.0491, 0.5809, 0.7739], ["O", 0.4759, 0.035, 0.8208], ["O", 0.9333, 0.1877, 0.8626], ["B", 0.6662, 0.1761, 0.6185], ["B", 0.9445, 0.6064, 0.7842], ["B", 0.5426, 0.1263, 0.7978], ["O", 0.1523, 0.6011, 0.8639], ["B", 0.3382, 0.9508, 0.8288], ["B", 0.5021, 0.2871, 0.7209], ["O", 0.6262, 0.8018, 0.606], ["B", 0.0366, 0.8692, 0.9534], ["O", 0.6854, 0.3677, 0.9655], ["O", 0.409, 0.0991, 0.9244], ["Mg", 0.3555, 0.4422, 0.6752], ["B", 0.6503, 0.7879, 0.9367], ["Mg", 0.405, 0.8245, 0.9403], ["Mg", 0.5222, 0.064, 0.6777], ["B", 0.3236, 0.4875, 0.7809], ["O", 0.8432, 0.5055, 0.802], ["O", 0.1921, 0.3535, 0.9656], ["O", 0.2383, 0.4034, 0.7092], ["O", 0.0479, 0.1587, 0.6428], ["B", 0.642, 0.4838, 0.751], ["O", 0.3516, 0.8742, 0.9043], ["O", 0.993, 0.4945, 0.9655], ["O", 0.7845, 0.5396, 0.9261], ["B", 0.1279, 0.6135, 0.7499], ["O", 0.683, 0.3924, 0.7636], ["B", 0.9155, 0.2635, 0.7816]]}, "structure_after_r2scan": {"lattice_angstrom": [[9.228, 5.328, 0.0], [-9.228, 5.328, 0.0], [0.0, 0.0, 47.871]], "sites_fractional": [["Si", 0.9944, 0.5042, 0.574], ["Si", 0.1747, 0.8438, 0.5741], ["Si", 0.9963, 0.998, 0.5719], ["Si", 0.164, 0.3336, 0.5732], ["Si", 0.3336, 0.6662, 0.572], ["Si", 0.3297, 0.1633, 0.572], ["Si", 0.4985, 0.5007, 0.5721], ["Si", 0.6636, 0.8312, 0.5715], ["Si", 0.5033, 0.0036, 0.5713], ["Si", 0.6658, 0.3267, 0.5728], ["Si", 0.8337, 0.6638, 0.5719], ["Si", 0.8255, 0.1654, 0.5731], ["C", 0.1668, 0.6698, 0.5618], ["C", 0.3359, 0.0022, 0.5583], ["C", 0.1637, 0.1666, 0.5598], ["C", 0.3306, 0.4981, 0.559], ["C", 0.4987, 0.8333, 0.5587], ["C", 0.4989, 0.3333, 0.5612], ["C", 0.6677, 0.6667, 0.5593], ["C", 0.8301, 0.9995, 0.56], ["C", 0.6661, 0.1665, 0.5573], ["C", 0.8293, 0.497, 0.5588], ["C", 0.0019, 0.8333, 0.56], ["C", 0.9968, 0.3351, 0.5614], ["Si", 0.1668, 0.6674, 0.5207], ["Si", 0.3337, 0.0001, 0.5196], ["Si", 0.1661, 0.1667, 0.5201], ["Si", 0.3325, 0.4993, 0.5198], ["Si", 0.4998, 0.8336, 0.5196], ["Si", 0.5, 0.3334, 0.5204], ["Si", 0.6671, 0.6667, 0.5198], ["Si", 0.8321, 0.9998, 0.52], ["Si", 0.6668, 0.1669, 0.5192], ["Si", 0.8324, 0.4986, 0.5199], ["Si", 0.0009, 0.8332, 0.5202], ["Si", 0.9989, 0.3338, 0.5208], ["C", 0.1667, 0.5, 0.5068], ["C", 0.3333, 0.8333, 0.5068], ["C", 0.1667, 1.0, 0.5068], ["C", 0.3333, 0.3333, 0.5068], ["C", 0.5, 0.6667, 0.5068], ["C", 0.5, 0.1667, 0.5068], ["C", 0.6667, 0.5, 0.5068], ["C", 0.8333, 0.8333, 0.5068], ["C", 0.6667, 1.0, 0.5068], ["C", 0.8333, 0.3333, 0.5068], ["C", 0.0, 0.6667, 0.5068], ["C", 0.0, 0.1667, 0.5068], ["Si", 0.1667, 0.5, 0.4673], ["Si", 0.3333, 0.8333, 0.4673], ["Si", 0.1667, 1.0, 0.4673], ["Si", 0.3333, 0.3333, 0.4673], ["Si", 0.5, 0.6667, 0.4673], ["Si", 0.5, 0.1667, 0.4673], ["Si", 0.6667, 0.5, 0.4673], ["Si", 0.8333, 0.8333, 0.4673], ["Si", 0.6667, 1.0, 0.4673], ["Si", 0.8333, 0.3333, 0.4673], ["Si", 0.0, 0.6667, 0.4673], ["Si", 0.0, 0.1667, 0.4673], ["C", 0.1667, 0.6667, 0.4541], ["C", 0.3333, 0.0, 0.4541], ["C", 0.1667, 0.1667, 0.4541], ["C", 0.3333, 0.5, 0.4541], ["C", 0.5, 0.8333, 0.4541], ["C", 0.5, 0.3333, 0.4541], ["C", 0.6667, 0.6667, 0.4541], ["C", 0.8333, 0.0, 0.4541], ["C", 0.6667, 0.1667, 0.4541], ["C", 0.8333, 0.5, 0.4541], ["C", 0.0, 0.8333, 0.4541], ["C", 0.0, 0.3333, 0.4541], ["Si", 0.1667, 0.6667, 0.4147], ["Si", 0.3333, 0.0, 0.4147], ["Si", 0.1667, 0.1667, 0.4147], ["Si", 0.3333, 0.5, 0.4147], ["Si", 0.5, 0.8333, 0.4147], ["Si", 0.5, 0.3333, 0.4147], ["Si", 0.6667, 0.6667, 0.4147], ["Si", 0.8333, 0.0, 0.4147], ["Si", 0.6667, 0.1667, 0.4147], ["Si", 0.8333, 0.5, 0.4147], ["Si", 0.0, 0.8333, 0.4147], ["Si", 0.0, 0.3333, 0.4147], ["C", 1.0, 0.5, 0.4016], ["C", 0.1667, 0.8333, 0.4016], ["C", 0.0, 0.0, 0.4016], ["C", 0.1667, 0.3333, 0.4016], ["C", 0.3333, 0.6667, 0.4016], ["C", 0.3333, 0.1667, 0.4016], ["C", 0.5, 0.5, 0.4016], ["C", 0.6667, 0.8333, 0.4016], ["C", 0.5, 1.0, 0.4016], ["C", 0.6667, 0.3333, 0.4016], ["C", 0.8333, 0.6667, 0.4016], ["C", 0.8333, 0.1667, 0.4016], ["Si", 1.0, 0.5, 0.3621], ["Si", 0.1667, 0.8333, 0.3621], ["Si", 0.0, 0.0, 0.3621], ["Si", 0.1667, 0.3333, 0.3621], ["Si", 0.3333, 0.6667, 0.3621], ["Si", 0.3333, 0.1667, 0.3621], ["Si", 0.5, 0.5, 0.3621], ["Si", 0.6667, 0.8333, 0.3621], ["Si", 0.5, 1.0, 0.3621], ["Si", 0.6667, 0.3333, 0.3621], ["Si", 0.8333, 0.6667, 0.3621], ["Si", 0.8333, 0.1667, 0.3621], ["C", 0.1667, 0.6667, 0.3489], ["C", 0.3333, 0.0, 0.3489], ["C", 0.1667, 0.1667, 0.3489], ["C", 0.3333, 0.5, 0.3489], ["C", 0.5, 0.8333, 0.3489], ["C", 0.5, 0.3333, 0.3489], ["C", 0.6667, 0.6667, 0.3489], ["C", 0.8333, 0.0, 0.3489], ["C", 0.6667, 0.1667, 0.3489], ["C", 0.8333, 0.5, 0.3489], ["C", 0.0, 0.8333, 0.3489], ["C", 0.0, 0.3333, 0.3489], ["H", 0.1667, 0.6667, 0.3265], ["H", 0.3333, 0.0, 0.3265], ["H", 0.1667, 0.1667, 0.3265], ["H", 0.3333, 0.5, 0.3265], ["H", 0.5, 0.8333, 0.3265], ["H", 0.5, 0.3333, 0.3265], ["H", 0.6667, 0.6667, 0.3265], ["H", 0.8333, 0.0, 0.3265], ["H", 0.6667, 0.1667, 0.3265], ["H", 0.8333, 0.5, 0.3265], ["H", 0.0, 0.8333, 0.3265], ["H", 0.0, 0.3333, 0.3265], ["Si", 0.9945, 0.4987, 0.9998], ["Si", 0.162, 0.8343, 0.0006], ["Si", 0.0015, 0.9972, 0.9999], ["Si", 0.1707, 0.3375, 0.0005], ["Si", 0.3313, 0.6671, 0.9987], ["Si", 0.3386, 0.1662, 0.0013], ["Si", 0.492, 0.4957, 0.0006], ["Si", 0.6689, 0.8324, 0.999], ["Si", 0.4968, 0.0012, 0.0003], ["Si", 0.6709, 0.3374, 0.0001], ["Si", 0.8312, 0.6627, 0.0023], ["Si", 0.8371, 0.167, 0.9972], ["C", 0.1638, 0.6669, 0.0119], ["C", 0.3311, 0.9974, 0.0141], ["C", 0.1689, 0.1674, 0.012], ["C", 0.332, 0.5026, 0.0142], ["C", 0.5017, 0.8353, 0.0116], ["C", 0.5021, 0.3344, 0.0134], ["C", 0.6629, 0.664, 0.0124], ["C", 0.8346, 0.9993, 0.0118], ["C", 0.6672, 0.1665, 0.0115], ["C", 0.8333, 0.4994, 0.015], ["C", 0.9969, 0.8316, 0.0144], ["C", 0.0015, 0.3345, 0.0123], ["Si", 0.1658, 0.6663, 0.052], ["Si", 0.3329, 0.9992, 0.053], ["Si", 0.167, 0.1668, 0.0522], ["Si", 0.3328, 0.5007, 0.0528], ["Si", 0.5006, 0.8338, 0.0519], ["Si", 0.5008, 0.3337, 0.0527], ["Si", 0.6656, 0.6661, 0.0524], ["Si", 0.8334, 0.9999, 0.0518], ["Si", 0.667, 0.1665, 0.0518], ["Si", 0.8335, 0.4996, 0.0534], ["Si", 0.9994, 0.8328, 0.0531], ["Si", 0.0003, 0.3337, 0.0521], ["C", 0.1667, 0.5, 0.0656], ["C", 0.3333, 0.8333, 0.0656], ["C", 0.1667, 1.0, 0.0656], ["C", 0.3333, 0.3333, 0.0656], ["C", 0.5, 0.6667, 0.0656], ["C", 0.5, 0.1667, 0.0656], ["C", 0.6667, 0.5, 0.0656], ["C", 0.8333, 0.8333, 0.0656], ["C", 0.6667, 1.0, 0.0656], ["C", 0.8333, 0.3333, 0.0656], ["C", 0.0, 0.6667, 0.0656], ["C", 0.0, 0.1667, 0.0656], ["Si", 0.1667, 0.5, 0.1052], ["Si", 0.3333, 0.8333, 0.1052], ["Si", 0.1667, 1.0, 0.1052], ["Si", 0.3333, 0.3333, 0.1052], ["Si", 0.5, 0.6667, 0.1052], ["Si", 0.5, 0.1667, 0.1052], ["Si", 0.6667, 0.5, 0.1052], ["Si", 0.8333, 0.8333, 0.1052], ["Si", 0.6667, 1.0, 0.1052], ["Si", 0.8333, 0.3333, 0.1052], ["Si", 0.0, 0.6667, 0.1052], ["Si", 0.0, 0.1667, 0.1052], ["C", 0.1667, 0.6667, 0.1184], ["C", 0.3333, 0.0, 0.1184], ["C", 0.1667, 0.1667, 0.1184], ["C", 0.3333, 0.5, 0.1184], ["C", 0.5, 0.8333, 0.1184], ["C", 0.5, 0.3333, 0.1184], ["C", 0.6667, 0.6667, 0.1184], ["C", 0.8333, 0.0, 0.1184], ["C", 0.6667, 0.1667, 0.1184], ["C", 0.8333, 0.5, 0.1184], ["C", 0.0, 0.8333, 0.1184], ["C", 0.0, 0.3333, 0.1184], ["Si", 0.1667, 0.6667, 0.1578], ["Si", 0.3333, 0.0, 0.1578], ["Si", 0.1667, 0.1667, 0.1578], ["Si", 0.3333, 0.5, 0.1578], ["Si", 0.5, 0.8333, 0.1578], ["Si", 0.5, 0.3333, 0.1578], ["Si", 0.6667, 0.6667, 0.1578], ["Si", 0.8333, 0.0, 0.1578], ["Si", 0.6667, 0.1667, 0.1578], ["Si", 0.8333, 0.5, 0.1578], ["Si", 0.0, 0.8333, 0.1578], ["Si", 0.0, 0.3333, 0.1578], ["C", 1.0, 0.5, 0.1708], ["C", 0.1667, 0.8333, 0.1708], ["C", 0.0, 0.0, 0.1708], ["C", 0.1667, 0.3333, 0.1708], ["C", 0.3333, 0.6667, 0.1708], ["C", 0.3333, 0.1667, 0.1708], ["C", 0.5, 0.5, 0.1708], ["C", 0.6667, 0.8333, 0.1708], ["C", 0.5, 1.0, 0.1708], ["C", 0.6667, 0.3333, 0.1708], ["C", 0.8333, 0.6667, 0.1708], ["C", 0.8333, 0.1667, 0.1708], ["Si", 1.0, 0.5, 0.2104], ["Si", 0.1667, 0.8333, 0.2104], ["Si", 0.0, 0.0, 0.2104], ["Si", 0.1667, 0.3333, 0.2104], ["Si", 0.3333, 0.6667, 0.2104], ["Si", 0.3333, 0.1667, 0.2104], ["Si", 0.5, 0.5, 0.2104], ["Si", 0.6667, 0.8333, 0.2104], ["Si", 0.5, 1.0, 0.2104], ["Si", 0.6667, 0.3333, 0.2104], ["Si", 0.8333, 0.6667, 0.2104], ["Si", 0.8333, 0.1667, 0.2104], ["C", 0.1667, 0.6667, 0.2236], ["C", 0.3333, 0.0, 0.2236], ["C", 0.1667, 0.1667, 0.2236], ["C", 0.3333, 0.5, 0.2236], ["C", 0.5, 0.8333, 0.2236], ["C", 0.5, 0.3333, 0.2236], ["C", 0.6667, 0.6667, 0.2236], ["C", 0.8333, 0.0, 0.2236], ["C", 0.6667, 0.1667, 0.2236], ["C", 0.8333, 0.5, 0.2236], ["C", 0.0, 0.8333, 0.2236], ["C", 0.0, 0.3333, 0.2236], ["H", 0.1667, 0.6667, 0.2459], ["H", 0.3333, 0.0, 0.2459], ["H", 0.1667, 0.1667, 0.2459], ["H", 0.3333, 0.5, 0.2459], ["H", 0.5, 0.8333, 0.2459], ["H", 0.5, 0.3333, 0.2459], ["H", 0.6667, 0.6667, 0.2459], ["H", 0.8333, 0.0, 0.2459], ["H", 0.6667, 0.1667, 0.2459], ["H", 0.8333, 0.5, 0.2459], ["H", 0.0, 0.8333, 0.2459], ["H", 0.0, 0.3333, 0.2459], ["B", 0.0739, 0.3036, 0.8809], ["O", 0.4995, 0.6566, 0.676], ["B", 0.8392, 0.6691, 0.9362], ["O", 0.6761, 0.8285, 0.9644], ["B", 0.7764, 0.5619, 0.6677], ["O", 0.5549, 0.393, 0.7353], ["O", 0.1416, 0.7747, 0.8565], ["O", 0.8361, 0.6467, 0.606], ["O", 0.3697, 0.158, 0.7288], ["O", 0.6546, 0.142, 0.6467], ["O", 0.0016, 0.9212, 0.6507], ["B", 0.2825, 0.0147, 0.7238], ["O", 0.3695, 0.6672, 0.6061], ["B", 0.4401, 0.7523, 0.6801], ["O", 0.8505, 0.3243, 0.7036], ["O", 0.6968, 0.2401, 0.8012], ["O", 0.4549, 0.8472, 0.661], ["Mg", 0.1899, 0.2928, 0.8246], ["B", 0.3299, 0.4218, 0.9514], ["O", 0.3445, 0.4744, 0.8055], ["O", 0.1485, 0.8502, 0.9662], ["B", 0.7639, 0.9941, 0.6894], ["O", 0.9741, 0.8562, 0.698], ["O", 0.7151, 0.9774, 0.8706], ["B", 0.2875, 0.5347, 0.8663], ["O", 0.8937, 0.8238, 0.7437], ["B", 0.8537, 0.7115, 0.7616], ["O", 0.4689, 0.0022, 0.9647], ["O", 0.254, 0.1707, 0.81], ["O", 0.1477, 0.9464, 0.7351], ["O", 0.725, 0.8767, 0.6686], ["O", 0.3172, 0.1409, 0.6059], ["O", 0.3649, 0.7256, 0.7052], ["O", 0.3876, 0.2832, 0.6665], ["O", 0.7103, 0.6817, 0.9284], ["O", 0.9715, 0.8013, 0.9307], ["O", 0.0222, 0.2593, 0.8038], ["O", 0.7899, 0.1511, 0.6067], ["O", 0.6516, 0.0004, 0.7015], ["B", 0.6521, 0.7278, 0.6705], ["O", 0.5636, 0.7772, 0.92], ["O", 0.3204, 0.0399, 0.6489], ["O", 0.3164, 0.9853, 0.8161], ["Mg", 0.7398, 0.1486, 0.7317], ["B", 0.3426, 0.9722, 0.903], ["O", 0.3474, 0.4658, 0.7529], ["O", 0.9023, 0.0881, 0.694], ["O", 0.7508, 0.481, 0.6915], ["O", 0.3844, 0.836, 0.8433], ["B", 0.1774, 0.9162, 0.8611], ["O", 0.3425, 0.9392, 0.7098], ["O", 0.8566, 0.1751, 0.9642], ["O", 0.3313, 0.6696, 0.9654], ["B", 0.3011, 0.1424, 0.6652], ["O", 0.5984, 0.2368, 0.7057], ["O", 0.0113, 0.9736, 0.966], ["O", 0.9562, 0.7073, 0.7779], ["O", 0.4276, 0.6088, 0.8737], ["B", 0.2871, 0.0177, 0.6207], ["O", 0.711, 0.6443, 0.6651], ["Mg", 0.0163, 0.2956, 0.6892], ["Mg", 0.0075, 0.3351, 0.9437], ["O", 0.5941, 0.0801, 0.7613], ["B", 0.0523, 0.9524, 0.6774], ["B", 0.244, 0.7375, 0.853], ["B", 0.4946, 0.6621, 0.6087], ["B", 0.2358, 0.457, 0.7345], ["O", 0.2074, 0.8815, 0.6082], ["O", 0.0364, 0.3345, 0.9042], ["O", 0.4582, 0.4764, 0.967], ["B", 0.8915, 0.5739, 0.6205], ["Mg", 0.6154, 0.9446, 0.6334], ["O", 0.9778, 0.9823, 0.6053], ["B", 0.3253, 0.8092, 0.7201], ["Mg", 0.5089, 0.5677, 0.9077], ["O", 0.5, 0.5374, 0.6063], ["O", 0.2675, 0.995, 0.8823], ["O", 0.6703, 0.2998, 0.6065], ["Mg", 0.5136, 0.8269, 0.8793], ["O", 0.7109, 0.602, 0.7605], ["O", 0.906, 0.2066, 0.7565], ["O", 0.1841, 0.0702, 0.6837], ["B", 0.8434, 0.0732, 0.8686], ["B", 0.1263, 0.3014, 0.6341], ["O", 0.8343, 0.6371, 0.9685], ["O", 0.8641, 0.5506, 0.6484], ["B", 0.7721, 0.3706, 0.7889], ["B", 0.8248, 0.4841, 0.9554], ["B", 0.2337, 0.0519, 0.8219], ["O", 0.3356, 0.4273, 0.9241], ["O", 0.1565, 0.5126, 0.7458], ["B", 0.0098, 0.0222, 0.6322], ["O", 0.2655, 0.7691, 0.7461], ["O", 0.9768, 0.5257, 0.6078], ["B", 0.4025, 0.0768, 0.9526], ["O", 0.524, 0.0221, 0.6051], ["O", 0.1623, 0.3926, 0.656], ["B", 0.0092, 0.8794, 0.7257], ["O", 0.1683, 0.3425, 0.607], ["O", 0.2018, 0.3802, 0.8646], ["O", 0.1306, 0.9843, 0.8434], ["O", 0.3637, 0.1599, 0.9675], ["B", 0.7465, 0.3545, 0.6987], ["O", 0.1198, 0.625, 0.7841], ["O", 0.5398, 0.9948, 0.8088], ["O", 0.977, 0.1699, 0.8655], ["B", 0.67, 0.1756, 0.6185], ["B", 0.9842, 0.6053, 0.7886], ["B", 0.6058, 0.1039, 0.7882], ["O", 0.2094, 0.5993, 0.8589], ["B", 0.4132, 0.9435, 0.8221], ["B", 0.5077, 0.2608, 0.7232], ["O", 0.6268, 0.7984, 0.607], ["B", 0.0446, 0.8762, 0.9537], ["O", 0.6969, 0.3641, 0.9663], ["O", 0.3738, 0.0658, 0.9251], ["Mg", 0.3383, 0.4284, 0.6769], ["B", 0.6588, 0.7697, 0.9385], ["Mg", 0.4288, 0.8238, 0.9403], ["Mg", 0.5196, 0.0473, 0.678], ["B", 0.3488, 0.4707, 0.7797], ["O", 0.8844, 0.4837, 0.8026], ["O", 0.1905, 0.3554, 0.9655], ["O", 0.2117, 0.3923, 0.7101], ["O", 0.048, 0.1566, 0.6414], ["B", 0.6698, 0.4636, 0.7527], ["O", 0.3872, 0.8735, 0.9027], ["O", 0.9605, 0.485, 0.9651], ["O", 0.8259, 0.5337, 0.9282], ["B", 0.1832, 0.6377, 0.7586], ["O", 0.74, 0.3926, 0.7617], ["B", 0.9627, 0.2309, 0.7802]]}, "definitions": "The barrier for holes is the channel's valence edge less the insulator's, and that for electrons is the insulator's conduction edge less the channel's. By our own rule, the glass's valence edge passes over one filled level for every 20 anions, which in oxides usually puts it 0.2 to 0.7 eV under the highest, and with nitrogen can put it further. Its conduction edge passes over up to as many empty levels that are spread over fewer than ten atoms.", "notes_on_the_results": {"known_limit": "Against 12 measured cases on GaN and SiC, ten of this method's conduction edges were within about 0.8 eV, as often high as low. MgO's was about 3 eV too low, and that of an oxide of Al and Ti 1.5 eV too high. So a change in the barrier for electrons between insulators was no better than predicting none. "}, "run_times": ["r²SCAN and HSE06 on the channel's crystal (8 atoms): 8 s on 16 vCPUs (Intel Xeon).", "melt, quench and vibrations of the glass with PET-MAD, 6 runs (132 atoms): 3,527 to 3,620 s each on 4 vCPUs (AMD EPYC).", "r²SCAN relaxation of the glass in the DFT code, 6 runs (132 atoms): 134 to 739 s each on 16 vCPUs (AMD EPYC, Intel Xeon).", "levels of the glass in the DFT code, once with HSE06 and twice with dielectric-dependent PBE0, 6 runs (132 atoms): 233 to 580 s each on 16 vCPUs (AMD EPYC, Intel Xeon).", "melt and quench of the insulator on the channel with PET-MAD, 10 runs (300 atoms): 904 to 1,812 s each on 16 vCPUs (AMD EPYC, Intel Xeon).", "r²SCAN relaxation of the stack in the DFT code, 10 runs (396 atoms): 189 to 757 s each on 16 vCPUs (AMD EPYC, Intel Xeon)."]}